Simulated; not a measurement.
{"formula": "Mg2ZrTiN4", "space_group": "P2/m", "property": "refractive index and optical absorption", "method": {"name": "r²SCAN by independent particles, moved to HSE06's gap, without excitons, local fields, phonons or spin–orbit coupling", "program": "dft", "known_error": "In our tests on 54 crystals with direct gaps over 1.2 eV, it missed the refractive index measured below the gap by 3% on average, while Abbe numbers were about a quarter too high, and absorption near the edge was often only half the measured."}, "notes": ["The onsets share the error of HSE06's gap. In our tests on 150 semiconductors to which it gave 1 to 4 eV, HSE06 missed the measured gap by 0.3 eV on average, and was up to about 1 eV too narrow in ionic ones."], "caution": "Some of these results are doubtful; see the notes after them.", "structure": {"cell": {"a": 5.369, "b": 3.12, "c": 5.392, "beta": 109.52}, "sites": [["Mg", "1a", 0, 0, 0], ["Mg", "1f", 0, 0.5, 0.5], ["Zr", "1e", 0.5, 0.5, 0], ["Ti", "1g", 0.5, 0, 0.5], ["N", "2m", 0.2637, 0, 0.7444], ["N", "2n", 0.2678, 0.5, 0.2653]], "relaxed_in": "r²SCAN", "starting_structure": "a calculated one from the Alexandria database"}, "values": {"refractive_index_at_long_wavelengths": 2.87, "electronic_permittivity": 8.21, "refractive_index_at_589_nm": 3.21, "refractive_index_at_589_nm_by_polarisation": {"perpendicular to the bc plane": 2.9, "along c": 3.34, "along b": 3.36}, "birefringence_at_long_wavelengths": 0.318, "birefringence_at_589_nm": 0.453, "abbe_number": null, "onset_of_direct_absorption_at_1_per_μm_eV": 2.63, "onset_above_band_gap_eV": 1.07, "onset_of_direct_absorption_at_10_per_μm_eV": 2.89, "direct_absorption_at_589_nm_per_μm": 0.35, "efficiency_of_an_ideal_solar_cell_0.5_μm_thick_by_direct_absorption_percent": 11.2}, "ground_state": {"method": "r²SCAN", "program": "dft", "energy_above_hull_meV_per_atom": 39, "magnetic_order": "none"}, "notes_on_the_results": {"notes": ["Every transition is moved up by 0.65 eV, which makes the least direct gap 1.56 eV, as in HSE06. That is also its band gap.", "The transition across r²SCAN's least direct gap, at Γ, is weak: its Kane energy 2|p|²/m is 0.02 eV, as a mean over polarisations. The first transition at that point whose mean Kane energy is 1 eV or more lies 1.23 eV higher.", "Direct absorption that is under 1 per μm, but can still matter in a thick piece, begins at the least direct gap of 1.56 eV.", "Some polarisation reaches 1 per μm at 2.37 eV, and at 2.82 eV all of them do, a spread of 0.45 eV. The first polarisation lies along b and the last at 8° from a, 90° apart.", "Up to 9 eV, the mean ε₂, smoothed, has peaks of 14 at 3.4 eV and 9.0 at 6.8 eV.", "Light of 589 nm lies above the direct gap, so the index there is the real part of a complex one, which we haven't tested and which can change fast with the wavelength. The mean index rises by 0.4128 from 656 to 486 nm, for an Abbe number of 5.4, which doesn't count, since the crystal absorbs at or near those wavelengths.", "Sunlight (AM1.5G) offers 27.0 mA/cm² above the band gap of 1.56 eV, of which a film 500 nm thick on a mirror, with no reflection at its front, absorbs 9.9. With only the radiative loss of a perfect absorber with that gap, a film's efficiency would be 11.2%.", "The remaining notes are on the crystal's structure and ground state.", "At its size, the gap in r²SCAN is typically 20 to 40% too narrow, by our tests, and can be under half the real one."]}, "run_times": {"this_property": ["HSE06 single point with band energies (8 atoms, 180 k-points, bands at 4 k-points): 16 s on 16 vCPUs (AMD EPYC).", "r²SCAN single point with independent-particle optics, 2 runs (8 atoms, 384 k-points): 16 s (1 k-point for the optics, 21 empty bands) and 3.9 min (31 empty bands) on 4 vCPUs (AMD EPYC).", "Together these used 21 vCPU-minutes."]}}